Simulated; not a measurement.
{"material": "Two layers of BN, parallel, under a vertical pressure of 2 GPa", "series": ["Two layers of BN, parallel: the vertical pressure changes"], "method": "Plane-wave PAW DFT in VASP, with static nuclei and a dipole correction, for a free-standing stack. It's relaxed in r²SCAN+rVV10 at 550 eV and 15×15 k-points, and again in each of rev-vdW-DF2, optB86b-vdW and LDA, on that method's own lattice. The lattice is the lone layer's. HSE06-D3(BJ) gives single points on the r²SCAN+rVV10 structures, at 450 eV and 12×12 k-points. Levels are generalised Kohn–Sham ones, on the mesh and the lines of symmetry, or for HSE06 on its mesh and at the main method's edges and valleys. Spin–orbit coupling is left out unless it's named, and starts with spin were tried in r²SCAN+rVV10. Each layer's type of structure is assumed, and it may never have been made in that form. The whole upper layer is shifted along the cell's long diagonal, and at each shift only its mean place in the plane is held. Each stacking keeps its symmetry, which in the hollows is threefold. Barriers and stresses are read from a Fourier series through those energies and slopes. The pressure is a constant force on the outermost atoms, whose work the energies include. Real bilayers switch by moving their walls, so the barrier gives no coercive field. The FFT grids are set by hand, so that compared runs share them, and VASP warns wherever one is under its accurate size.", "definitions": "In the eclipsed stacking the facing anions lie over each other, and the hollow ones are a third and two thirds of the cell's long diagonal from it. A stacking's letters are its planes' sites from the bottom, with capitals for the anions and a space between layers. Two layers are parallel if the sites run the same way from the first plane of each to its second. The binding energy is against the layers alone on the same lattice, per area of one interface, and a spacing is between the facing planes of atoms. The potential's step is the electrostatic potential in the vacuum above less that below, and so is positive where the dipole points up. An electron's vacuum level is that much higher below than above. The polarisation is the dipole per area, which is ε₀ times the step. The moved electrons are those that cross the middle of a gap as the layers are put together.", "known_errors": ["Against measurements, r²SCAN+rVV10's mean absolute error, as a share of their mean, is 16% for the steps of BN's and four dichalcogenides' parallel stacks of 2 to 6 layers (chiefly Wang et al., arXiv:2108.07659, and Cao et al., arXiv:2407.20303; 14 values, mostly too low; 18% in changes between like cases, with 13 of 16 the right way; mark met); 2.8% for a BN bilayer's steps up to 1.7 GPa (arXiv:2609.30491; 5 values, mostly too high; 13% in changes between like cases, with 10 of 10 the right way; mark met); 6% for the splittings at K between the layers of WSe₂ (2 values; 36% in changes between like cases, with 1 of 1 the right way; mark met); 7% for bilayers' shear modes (10 values, mostly too low; 29% in changes between like cases, with 4 of 4 the right way; mark met); 6% for their breathing modes (7 values, mostly too low; 48% in changes between like cases, with 5 of 5 the right way; mark met); 51% for a shear wall's width in WS₂ (Weston et al., arXiv:1911.12664, who don't define it; 1 value, too high; mark missed); 0.3% for hexagonal layers' lattice constants, against their bulk crystals' (11 values, mostly too high; 2.2% in changes between like cases, with 53 of 53 the right way; mark met); 1.6% for the distances between layers' middles, against their bulk crystals' (13 values, mostly too high; 3.4% in changes between like cases, with 67 of 67 the right way; mark met). The marks are our own, and were set beforehand.", "Barriers and binding energies weren't checked against measurements. In an early sample of these bilayers, the bridge's energy differs from the RPA's by 6% (40 cases, and 30% at worst) in r²SCAN+rVV10, and by 77% (40 cases, mostly above, and 124% at worst) in HSE06-D3(BJ). Neither the RPA nor HSE06-D3(BJ) has its own spacings, on which that energy depends steeply.", "The LDA has no long-range dispersion. Its binding energies in an early sample of bilayers differ from r²SCAN+rVV10's by 34% (144 cases, mostly below, and 50% at worst).", "In an early sample, Quantum ESPRESSO differs from VASP by 7% (47 cases, mostly below, and at worst −9.9 against +1.9 mV) in the step, and 11% (56 cases, mostly below, and 18% at worst) in the bridge's energy. Each such percentage is the sum of the differences' sizes over the sum of the values'. A later case can differ by more than the sample's worst.", "A Janus layer's own step differs between the codes through Quantum ESPRESSO's potentials, which were made for PBE. In one MoSSe layer its step is 11% under VASP's with PseudoDojo's and 5% over with SG15's, while harder potentials move VASP's by under 2%.", "Band edges and gaps weren't checked against measurements. These methods' gaps, HSE06's included, are usually under a free layer's quasiparticle gap."], "layers_from_the_bottom": [{"layer": "BN", "structure": "a flat honeycomb", "r²SCAN+rVV10": {"own_lattice_constant_A": 2.498, "strain_percent": 0.0, "size_of_its_own_step_V": 0.0}}], "symmetry": "The two hollow stackings are each other's mirror images, with the same energy and opposite dipoles. So only the first is listed, and the bridge and the eclipsed stacking have no vertical dipole.", "lattice_constant_A": {"r²SCAN+rVV10": 2.498, "rev-vdW-DF2": 2.509, "optB86b-vdW": 2.51, "LDA": 2.489}, "stackings": {"first hollow": {"sites": "Ab Bc", "spacing_A": {"r²SCAN+rVV10": 3.146, "rev-vdW-DF2": 3.131, "optB86b-vdW": 3.119, "LDA": 3.066}, "potential's_step_mV": {"r²SCAN+rVV10": 166.7, "rev-vdW-DF2": 193.2, "optB86b-vdW": 199.0, "LDA": 220.6, "HSE06-D3(BJ)": 160.9}, "upward_force_left_on_the_upper_layer_eV_per_A_per_cell": {"HSE06-D3(BJ)": 0.01}, "electrons_moved_up_1e12_per_cm2": {"r²SCAN+rVV10": [-4.57]}, "rise_of_the_mean_potential_at_the_atoms_between_the_layers_mV": {"r²SCAN+rVV10": 162.5, "rev-vdW-DF2": 187.5, "rev-vdW-DF2 with spin–orbit coupling": 187.5, "optB86b-vdW": 193.0, "LDA": 214.4, "HSE06": 156.6}, "shear_mode_of_rigid_layers_per_cm": {"r²SCAN+rVV10": 45.0, "rev-vdW-DF2": 43.8, "optB86b-vdW": 44.6, "LDA": 47.3}, "breathing_mode_of_rigid_layers_per_cm": {"r²SCAN+rVV10": 114.3, "rev-vdW-DF2": 112.7, "optB86b-vdW": 114.4, "LDA": 112.5}, "note_on_the_edges": "In optB86b-vdW the conduction edge is a shallow state at Γ, which may reach far into the vacuum and so depend on its width. The vdW-DFs' are left out there, since their potential is noisy in the vacuum.", "gap_eV": {"r²SCAN+rVV10": 5.05, "rev-vdW-DF2": 4.396, "rev-vdW-DF2 with spin–orbit coupling": 4.396, "LDA": 4.263, "HSE06": 5.764}, "valence_and_conduction_edges_against_the_vacuum_above_eV": {"r²SCAN+rVV10": [-5.945, -0.895], "rev-vdW-DF2": [-5.868, -1.472], "rev-vdW-DF2 with spin–orbit coupling": [-5.868, -1.472], "LDA": [-5.945, -1.682], "HSE06": [-6.482, -0.718]}, "their_places": {"r²SCAN+rVV10": ["K, with 100% and 0% on the layers from the bottom", "M, with 36% and 64% on the layers from the bottom"], "rev-vdW-DF2 with spin–orbit coupling": ["K, with 100% and 0% on the layers from the bottom", "M, with 34% and 66% on the layers from the bottom"], "HSE06": ["K, with 100% and 0% on the layers from the bottom", "M, with 37% and 63% on the layers from the bottom"]}}, "bridge": {"sites": "midway between the hollows", "energy_over_the_first_hollow_meV_per_cell": {"r²SCAN+rVV10": 7.0, "LDA": 7.58, "HSE06-D3(BJ)": 6.21}, "spacing_A": {"r²SCAN+rVV10": 3.181, "LDA": 3.106}, "upward_force_left_on_the_upper_layer_eV_per_A_per_cell": {"HSE06-D3(BJ)": 0.013}}, "eclipsed": {"sites": "Ab Ab", "energy_over_the_first_hollow_meV_per_cell": {"r²SCAN+rVV10": 46.31, "rev-vdW-DF2": 43.96, "optB86b-vdW": 45.59, "LDA": 47.71, "HSE06-D3(BJ)": 39.66}, "spacing_A": {"r²SCAN+rVV10": 3.4, "rev-vdW-DF2": 3.384, "optB86b-vdW": 3.375, "LDA": 3.361}, "upward_force_left_on_the_upper_layer_eV_per_A_per_cell": {"HSE06-D3(BJ)": 0.011}}}, "sliding_between_the_hollows": {"change_in_the_step_from_the_first_to_the_second_mV": {"r²SCAN+rVV10": -333.5, "rev-vdW-DF2": -386.4, "optB86b-vdW": -398.1, "LDA": -441.2, "HSE06-D3(BJ)": -321.8}, "half_the_change_in_polarisation_pC_per_m": {"r²SCAN+rVV10": 1.476, "rev-vdW-DF2": 1.711, "optB86b-vdW": 1.762, "LDA": 1.953, "HSE06-D3(BJ)": 1.425}, "methods_agree_on_that_change's_sign": "yes", "barrier_from_the_lower_hollow_meV_per_cell": {"r²SCAN+rVV10": 7.0, "LDA": 7.58}, "barrier_from_the_lower_hollow_meV_per_A2": {"r²SCAN+rVV10": 1.296, "LDA": 1.412}, "largest_shear_stress_out_of_the_lower_hollow_MPa": {"r²SCAN+rVV10": 447.0, "rev-vdW-DF2": 420.0, "optB86b-vdW": 435.0, "LDA": 489.0}}, "lone_wall_between_opposite_domains": {"model": "These are worked out from each method's sliding curve and the layer's stiffness, by the continuum Frenkel–Kontorova model of two flat sheets that share the strain, and not from a cell with a wall in it. A shear wall runs along the slip, and a tensile one across it. The width is the slip over its steepest gradient.", "layer's_C11_and_C12_N_per_m": {"r²SCAN+rVV10": [304.7, 64.7], "rev-vdW-DF2": [290.0, 63.8], "optB86b-vdW": [289.3, 63.8], "LDA": [299.1, 70.7]}, "shear_wall's_energy_eV_per_nm": {"r²SCAN+rVV10": 0.936, "rev-vdW-DF2": 0.887, "optB86b-vdW": 0.902, "LDA": 0.951}, "shear_wall's_width_nm": {"r²SCAN+rVV10": 5.48, "rev-vdW-DF2": 5.5, "optB86b-vdW": 5.4, "LDA": 5.11}, "tensile_wall's_energy_eV_per_nm": {"r²SCAN+rVV10": 1.491, "rev-vdW-DF2": 1.42, "optB86b-vdW": 1.445, "LDA": 1.539}, "tensile_wall's_width_nm": {"r²SCAN+rVV10": 8.74, "rev-vdW-DF2": 8.81, "optB86b-vdW": 8.65, "LDA": 8.26}}, "r²SCAN+rVV10_along_the_long_diagonal": {"shift_from_the_eclipsed_stacking_A": [0.0, 0.721, 1.442, 1.803, 2.163], "energy_meV_per_cell": [46.31, 24.66, 0.0, 3.83, 7.0], "spacing_A": [3.4, 3.275, 3.146, 3.165, 3.181], "potential's_step_mV": [0.0, 42.0, 166.7, 115.2, 0.0]}, "r²SCAN+rVV10_structure_in_the_first_hollow": {"cell_A": [[2.1632, -1.2489, 0.0], [2.1632, 1.2489, 0.0], [0.0, 0.0, 18.0]], "fractional_positions": {"N": "0.0000 0.0000 0.4126; 0.3333 0.3333 0.5874", "B": "0.3333 0.3333 0.4127; 0.6667 0.6667 0.5873"}}, "run_times": ["r²SCAN+rVV10 relaxation in VASP, 5 runs (2 to 4 atoms): 38 to 402 s each on 8 vCPUs (AMD EPYC).", "r²SCAN+rVV10 relaxation in VASP, 6 runs (2 to 4 atoms): 80 to 367 s each on 16 vCPUs (AMD EPYC).", "r²SCAN+rVV10 single point and bands in VASP (4 atoms): 75 s on 16 vCPUs (Intel Xeon).", "r²SCAN+rVV10 single points in VASP (4 atoms): 354 s on 8 vCPUs (AMD EPYC).", "rev-vdW-DF2 relaxation in VASP, 9 runs (2 to 4 atoms): 51 to 352 s each on 8 vCPUs (AMD EPYC, Intel Xeon).", "rev-vdW-DF2 single point and bands in VASP (4 atoms): 69 s on 8 vCPUs (Intel Xeon).", "rev-vdW-DF2 single point and bands with spin–orbit coupling in VASP (4 atoms): 160 s on 16 vCPUs (Intel Xeon).", "rev-vdW-DF2 single points in VASP (4 atoms): 178 s on 8 vCPUs (AMD EPYC).", "optB86b-vdW relaxation in VASP, 9 runs (2 to 4 atoms): 48 to 363 s each on 8 vCPUs (AMD EPYC, Intel Xeon).", "optB86b-vdW single point and bands in VASP (4 atoms): 49 s on 8 vCPUs (AMD EPYC).", "optB86b-vdW single points in VASP (4 atoms): 126 s on 8 vCPUs (AMD EPYC).", "LDA relaxation in VASP, 9 runs (2 to 4 atoms): 17 to 235 s each on 8 vCPUs (AMD EPYC, Intel Xeon).", "LDA single point and bands in VASP (4 atoms): 30 s on 8 vCPUs (Intel Xeon).", "LDA single points in VASP (4 atoms): 101 s on 8 vCPUs (AMD EPYC).", "HSE06-D3(BJ) single point in VASP, 3 runs (4 atoms): 128 to 215 s each on 32 vCPUs (AMD EPYC).", "r²SCAN+rVV10 single points with spin in VASP (4 atoms): 262 s on 8 vCPUs (AMD EPYC).", "r²SCAN+rVV10 single points of the layers, together and alone, in VASP (4 atoms): 166 s on 8 vCPUs (AMD EPYC)."]}